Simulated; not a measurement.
{"formula": "Cs8Bi2S", "space_group": "Immm", "property": "orbital make-up of the electronic states", "method": {"name": "r²SCAN+rVV10, with Löwdin's projections of the states", "program": "our DFT code", "known_error": "In our tests on 61 crystals, our DFT code and VASP agreed within 0.05 eV on a centre and 1 point on a share nine times in ten, but another choice of orbitals often changes a share by 10 to 60% of itself, and typically moves a centre by 0.1 eV, or by 0.3 for an early metal's d and 0.7 for a metal's p."}, "notes": ["Our DFT code projects the states on free atoms' orbitals, made orthogonal by Löwdin's method, and our own script averages over energy, so counts and shares are approximate.", "A shell's centre is the mean energy of the middle 80% of its filled states, over all its element's atoms, and its marks are the means around their 10% and 90% points. Its count includes its share of the bonds, so a formally empty shell has one too.", "Energies are from the valence-band top, and states are counted down to −17 eV. A shell may have gaps between its marks, so its centre is a mean and needn't be a level. Weight in a distant band can pull a mark far out, and the centre too.", "The shares of the highest filled and the lowest empty state are means over any states that are degenerate with them. Those within 0.3 eV can differ, since a flatter band nearby can outweigh that state.", "The empty d shell of Cs isn't projected on, so the other atoms' shares take in part of that weight.", "These states are calculated without spin–orbit coupling, which would split Bi 6p and Cs 5p, and could mix or swap the make-up of the band edges.", "The remaining notes are on the crystal's structure and ground state.", "The ground state's two gaps alone don't show whether spin–orbit coupling has inverted the bands.", "Without spin–orbit coupling, the gap in r²SCAN+rVV10 of a compound of Pb, Bi or Po can be far wider than the real one, as it is in PbTe and Bi₂Te₃.", "With spin–orbit coupling a gap in r²SCAN+rVV10 is usually too narrow, unless the bands are inverted, so it needn't be nearer the real one than the gap without."], "caution": "Some of these results are doubtful; see the notes after them.", "values": {"filled_shells": {"Cs 5p": {"electrons_per_atom": 6.0, "centre_eV": -10.1, "lower_mark_eV": -10.7, "upper_mark_eV": -9.5}, "Bi 6s": {"electrons_per_atom": 1.8, "centre_eV": -8.87, "lower_mark_eV": -10.1, "upper_mark_eV": -8.7}, "Bi 6p": {"electrons_per_atom": 4.8, "centre_eV": -0.4, "lower_mark_eV": -0.7, "upper_mark_eV": -0.2}, "S 3p": {"electrons_per_atom": 5.4, "centre_eV": -1.91, "lower_mark_eV": -2.0, "upper_mark_eV": -1.8}}, "shares_within_0.3_eV_of_the_valence_band_top_percent": {"Bi 6p": 86, "the rest": 14}, "shares_within_0.3_eV_of_the_conduction_band_bottom_percent": {"Bi 6p": 7, "Bi 6s": 7, "S 3p": 1, "the rest": 85}, "shares_of_the_highest_filled_state_percent": {"Bi 6p": 92, "the rest": 8}, "shares_of_the_lowest_empty_state_percent": {"Bi 6s": 9, "Bi 6p": 2, "the rest": 89}}, "structure": {"cell": {"a": 6.398, "b": 8.566, "c": 19.373}, "sites": [["Cs", "4g", 0, 0.2429, 0], ["Cs", "4i", 0, 0, 0.1989], ["Cs", "8l", 0, 0.2525, 0.362], ["Bi", "4j", 0.5, 0, 0.3244], ["S", "2b", 0, 0.5, 0.5]], "relaxed_in": "r²SCAN+rVV10", "starting_structure": "a calculated one from the Alexandria database"}, "ground_state": {"method": "r²SCAN+rVV10", "program": "our DFT code", "energy_above_hull_meV_per_atom": 22, "magnetic_order": "none"}, "notes_on_the_results": {"notes": ["The highest energy at which Cs 5p holds most of the states is −9.42 eV, and the next band begins 0.50 eV above that.", "The rest of the states lies in shells that aren't named, such as most elements' outer s, or in no orbital, as between the atoms. At the conduction-band bottom it is so large that the named shells are a poor description. Most metals' empty p shells aren't projected on, so their neighbours' counts and shares take in part of that weight.", "The remaining notes are on the crystal's structure and ground state.", "The crystal's relaxation began in space group C2/m with 11 atoms in the primitive cell, and ended within 0.03 Å of the higher symmetry of space group Immm."]}, "run_times": {"this_property": ["Our DFT code, r²SCAN+rVV10 single point with density of states (11 atoms, 100 k-points, 567-point k-mesh for the density of states): 76 s on 16 vCPUs (Intel Xeon)."]}}